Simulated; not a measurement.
{"formula": "Ca3In4Sn", "space_group": "Cmcm", "property": "plasma frequency and Fermi velocity", "method": {"name": "r²SCAN", "program": "The DFT code and BoltzTraP2 26.3.1", "known_error": "In our tests on 28 metals, its plasma frequencies missed the measured ones by 13% in the median and were mostly too high, most of all in the magnets Fe and FeSn, at 1.7 and 2.6 times the measured."}, "notes": ["BoltzTraP2 interpolated the bands from 1571 irreducible k-points. The sums over the Fermi surface are at 300 K, without spin–orbit coupling. The plasma frequency is Drude's, unscreened. All electrons are taken to have one mean free path λ, which isn't calculated. Correlations that make electrons heavier are left out."], "structure": {"cell": {"a": 4.961, "b": 11.413, "c": 15.96}, "sites": [["Ca", "4c", 0, 0.1435, 0.25], ["Ca", "8f", 0, 0.4103, 0.1107], ["In", "8f", 0, 0.1155, 0.0366], ["In", "8f", 0, 0.2931, 0.6028], ["Sn", "4c", 0, 0.8558, 0.25]], "relaxed_in": "r²SCAN", "starting_structure": "a calculated one, made by putting other elements into a structure from the Materials Project or the Crystallography Open Database and relaxing it with the learned potential PET-OMat"}, "values": {"plasma_frequency_eV": 2.35, "rms_fermi_velocity_1e5_m_per_s": 4.08, "resistivity_times_mean_free_path_1e-16_ohm_m2": 42.7, "lowest_plasma_frequency_eV": 1.88, "highest_plasma_frequency_eV": 3.01, "resistivity_times_mean_free_path_along_best_axis_1e-16_ohm_m2": 31.0, "resistivity_times_mean_free_path_along_worst_axis_1e-16_ohm_m2": 55.8}, "ground_state": {"method": "r²SCAN", "program": "dft", "energy_above_hull_meV_per_atom": 48, "magnetic_order": "none"}, "notes_on_the_results": {"notes": ["The plasma frequency is 3.01 eV along a, 1.99 along b and 1.88 along c, with a root mean square of 2.35. On their own k-mesh, these sums have 0.36 states per eV and atom at the Fermi level.", "The resistivity times λ is 31.0 × 10⁻¹⁶ Ω m² along a, 49.9 along b and 55.8 along c, with a harmonic mean of 42.7."]}, "run_times": {"this_property": ["r²SCAN single point with band energies, 9 runs (16 atoms, 120 k-points): from 20 s (bands at 42 k-points) to 1.9 min (bands at 1,571 k-points) on 16 vCPUs (AMD EPYC), summing to 8.2 min.", "BoltzTraP2, band interpolation and Boltzmann transport, 5 runs (16 atoms, 8 bands): from 3 s (42 irreducible k-points) to 14 s (1,571 irreducible k-points) on 4 vCPUs (AMD EPYC), summing to 30 s.", "Together these used 2.2 vCPU-hours."]}}